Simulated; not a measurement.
{"formula": "La3ScMg2", "space_group": "P4/mmm", "property": "magnetic ground state among collinear orders", "method": {"name": "r²SCAN", "program": "dft", "known_error": "On metals with no moment on V to Ni or in an f shell in our tests, it told rightly whether a magnet has a net moment or is an antiferromagnet in 4 of 7, gave moments to 7 of 18 that have no magnetic order, and made weak magnets' moments several times too large. Its competing phases and elements may have used any of our builds. Put on one zero, their energies agreed within 0.13 meV per atom in nine of ten, but about one magnetic run in fifty ended in another state."}, "notes": ["The moments are spins alone, and a site's is that within a sphere whose radius is about 0.4 of its atom's shortest bond.", "A label such as La1 counts that element's sites, in the structure's order.", "The polarisation is averaged over about 0.1 eV."], "caution": "Some of these results are doubtful; see the notes after them.", "values": {"magnetic_order": "ferrimagnetic", "kind_of_order_is_decided_in_this_method": false, "net_moment_μB_per_formula_unit": 0.21, "magnetisation_T": 0.013, "site_moments_μB": {"La1": -0.09, "La2": 0.07, "Sc": 0.1}, "spin_polarisation_at_fermi_level_percent": 23, "list_of_orders": [{"order": "weak moments", "energy_meV_per_magnetic_atom": 0}, {"order": "no moments", "energy_meV_per_magnetic_atom": 0.9}]}, "structure": {"cell": {"a": 3.951, "c": 12.124}, "sites": [["La", "1a", 0, 0, 0], ["La", "2g", 0, 0, 0.3313], ["Sc", "1d", 0.5, 0.5, 0.5], ["Mg", "2h", 0.5, 0.5, 0.1685]], "relaxed_in": "r²SCAN", "starting_structure": "a calculated one from the Alexandria database"}, "ground_state": {"method": "r²SCAN", "program": "dft", "energy_above_hull_meV_per_atom": 46}, "notes_on_the_results": {"notes": ["By their coarse meshes of k-points, the list's energies can be several meV off.", "The magnetic order is undecided, since the lowest states are too close to rank with confidence. The values are for one of them. Spins are parallel out to 3.95 Å, and opposed in all of the La1–La2 pairs at 4.02 Å and in none of the La2–La2 pairs at 4.09 Å. DFT often gives a metal weak moments that the real one lacks, so this one's may not be real.", "This is the lowest state found from seven collinear starts. The list's distances and energies, per La or Sc atom, are from rougher runs with fewer k-points, on the structure relaxed from parallel spins. With the full k-points, and relaxed only where that promised a gain, the best other state whose large spins aren't parallel, which has no moments, lies 1.3 meV per La or Sc atom higher."]}}